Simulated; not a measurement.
{"formula": "TlCdRhCl6", "space_group": "P312", "property": "refractive index and optical absorption", "method": {"name": "r²SCAN+rVV10 by independent particles, moved to HSE06's gap, without excitons, local fields, phonons or spin–orbit coupling", "program": "dft", "known_error": "In our tests on 54 crystals with direct gaps over 1.2 eV, it missed the refractive index measured below the gap by 3% on average, while Abbe numbers were about a quarter too high, and absorption near the edge was often only half the measured."}, "notes": ["If p, d or f levels of Tl form a band edge, spin–orbit coupling mixes them, which can brighten a weak or forbidden transition, though not one that parity forbids.", "If this gap lies between the filled and the empty d levels of Rh, excitations within that shell can absorb light far below it.", "The onsets share the error of HSE06's gap. In our tests on 13 compounds of Ru, Rh or Os without moments, to which it gave under 2.3 eV, HSE06's gap was always wider than the measured one, by 0.35 eV on average.", "In our tests on five halides of Tl or Pb, HSE06's gap with the coupling was 0.4 to 1.0 eV narrower than the measured one.", "Coordinates of k are in the reciprocal axes of the conventional cell.", "The remaining notes are on the crystal's structure and ground state.", "In our tests on compounds of Rh, Ir, Pd, Pt or Au with oxygen or a halogen, the gap in r²SCAN+rVV10 was typically 30 to 50% narrower than HSE06's, which may itself be too wide.", "With spin–orbit coupling a gap in r²SCAN+rVV10 is usually too narrow, so it needn't be nearer the real one than the gap without."], "caution": "Some of these results are doubtful; see the notes after them.", "values": {"refractive_index_at_long_wavelengths": 1.98, "electronic_permittivity": 3.93, "refractive_index_at_589_nm": 2.07, "refractive_index_at_589_nm_by_polarisation": {"across c": 2.05, "along c": 2.09}, "birefringence_at_long_wavelengths": 0.019, "birefringence_at_589_nm": 0.034, "abbe_number": 14, "onset_of_direct_absorption_at_1_per_μm_eV": 3.25, "onset_above_band_gap_eV": 0.28, "onset_of_direct_absorption_at_10_per_μm_eV": 3.3, "direct_absorption_at_589_nm_per_μm": 0, "efficiency_of_an_ideal_solar_cell_0.5_μm_thick_by_direct_absorption_percent": 2.3}, "structure": {"cell": {"a": 6.478, "c": 6.821}, "sites": [["Tl", "1a", 0, 0, 0], ["Cd", "1d", "1/3", "2/3", 0.5], ["Rh", "1f", "2/3", "1/3", 0.5], ["Cl", "6l", 0.3799, 0.0326, 0.7016]], "relaxed_in": "r²SCAN+rVV10", "starting_structure": "a calculated one from the Alexandria database"}, "ground_state": {"method": "r²SCAN+rVV10", "program": "dft", "energy_above_hull_meV_per_atom": 44, "magnetic_order": "none"}, "notes_on_the_results": {"notes": ["Every transition is moved up by 1.18 eV, which makes the least direct gap 3.25 eV, as in HSE06. The band gap in HSE06 is 2.98 eV, and without phonons nothing is absorbed between the two.", "The transition across r²SCAN+rVV10's least direct gap, at a point near k = (0.33, 0.29, 0.5), is weak: its Kane energy 2|p|²/m is 0.03 eV, as a mean over polarisations (0.04 across c and 0.02 along c). The first transition at that point whose mean Kane energy is 1 eV or more lies 2.12 eV higher. But absorption is strong just above that gap, so the transition across the least direct gap doesn't describe the edge.", "Up to 10 eV, the mean ε₂, smoothed by 0.1 eV, has 5 peaks, of which the lowest in energy and the most prominent are 1.6 at 3.5 eV, 3.5 at 5.2 eV, 2.9 at 5.8 eV and 5.3 at 6.5 eV.", "Sunlight (AM1.5G) offers 2.0 mA/cm² above the band gap of 2.98 eV, of which a film 500 nm thick on a mirror, with no reflection at its front, absorbs 0.9 by direct transitions. With only the radiative loss of a perfect absorber with that gap, a film's efficiency would be 2.3%.", "Spin–orbit coupling, which is left out, narrows the least direct gap by 0.10 eV, and may move the onsets by as much."]}, "run_times": {"this_property": ["HSE06 single point with band energies (9 atoms, 4×4×4 k-mesh, bands at 5 k-points): 40 s on 16 vCPUs (Intel Xeon).", "r²SCAN+rVV10 single point with independent-particle optics (9 atoms, 81 k-points, 96 bands, k·p interpolation between the k-points): 21 s on 4 vCPUs (AMD EPYC).", "r²SCAN+rVV10 single point with independent-particle optics (9 atoms, 81 k-points, 1 k-point for the optics, 22 empty bands): 15 s on 4 vCPUs (AMD EPYC).", "Together these used 13 vCPU-minutes."]}}